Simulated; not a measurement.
{"formula": "Sr2MgAl3Ge4", "space_group": "P-4m2", "property": "Bader charges", "method": {"name": "r²SCAN, with Bader's analysis of the density", "program": "our DFT code", "known_error": "In our tests on over 100 crystals, our DFT code's and VASP's mean charges of an element differed by 0.01 e in the median, and by about 0.3 e at most, in perchlorates, where our DFT code's match a calculation with all the electrons."}, "notes": ["Sites are numbered by element in the order of the structure's list, and are given only where an element's atoms differ by 0.05 e or more.", "A Bader charge is not an oxidation state: in a salt it's usually smaller, and in an alloy it also counts how the atoms share the space.", "Our own script averages the atoms' charges, and gives any maximum of the density on a bond between two like atoms of a non-metal or metalloid to those atoms.", "Electrons between the atoms, as in an electride, count as an atom's unless the density has a maximum there."], "structure": {"cell": {"a": 4.676, "c": 10.164}, "sites": [["Sr", "2g", 0, 0.5, 0.2654], ["Mg", "1a", 0, 0, 0], ["Al", "1b", 0.5, 0.5, 0], ["Al", "2g", 0, 0.5, 0.6142], ["Ge", "1c", 0.5, 0.5, 0.5], ["Ge", "1d", 0, 0, 0.5], ["Ge", "2g", 0, 0.5, 0.8651]], "relaxed_in": "r²SCAN", "starting_structure": "a calculated one from the Alexandria database"}, "values": {"mean_charges_e": {"Sr": 1.39, "Mg": 1.51, "Al": 1.3, "Ge": -2.05}, "charges_of_unlike_sites_e": {"Al1": 0.95, "Al2": 1.48, "Ge1": -1.72, "Ge2": -1.73, "Ge3": -2.37}, "mean_basin_volumes_Å3": {"Sr": 19.9, "Mg": 7.3, "Al": 12.3, "Ge": 34.6}}, "ground_state": {"method": "r²SCAN", "program": "our DFT code", "energy_above_hull_meV_per_atom": 105, "magnetic_order": "none"}, "run_times": {"this_property": ["Our DFT code, r²SCAN single point with Bader charges (10 atoms, 384 k-points): 48 s on 4 vCPUs (AMD EPYC)."]}}